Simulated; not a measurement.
{"property": "hyperfine couplings of a paramagnetic defect, as ESR and ENDOR would see them", "host": "monoclinic ZrO₂", "formula": "ZrO2", "defect": "C on a site of O next to Sc on a site of Zr", "symbol": "C_O–Sc_Zr", "charge": 1, "spin_S": "1", "lies_on": "site 2 of O's 2 kinds (3 Zr at a mean 2.09 Å in the crystal)", "method": "Every coupling is calculated by DFT, and not measured, in the plane-wave PAW program VASP 6.6.1 (a patched build), with the tensors as in Szász, Hornos, Marsman and Gali (Phys. Rev. B 88, 075202). Each is under its method's name: the screened hybrid HSE06; DD-PBE0, an unscreened hybrid with a share of 1/ε∞ = 0.206 of exact exchange (with ε∞ from r²SCAN in our DFT code); the meta-GGA r²SCAN; or the GGA PBEsol. With less exact exchange a trapped carrier tends to spread further. The cell has 144 sites, on r²SCAN's lattice from our DFT code, with the Γ point alone, a cutoff of 400 eV and the PAW files C, O, Sc_sv and Zr_sv_GW. The starting structure and the spin came from an earlier search over sites, shapes and spins, in r²SCAN and HSE06 in our DFT code. HSE06 relaxed it at that spin, aiming at forces under 0.05 eV/Å. Each method was then made self-consistent at that one structure and spin, from HSE06's orbitals. The contact term includes VASP's perturbative term for the core's polarisation at C, O and Sc, which VASP finds with a GGA's potential in every method. It leaves out the frozen core's polarisation at Zr. No zero-field splitting is given, since this method can't give one for spins on heavier atoms or on separate anions. The calculation is scalar-relativistic, with no spin–orbit coupling, and so has no g shift and no orbital term. It has no vibrations either. Nuclear spins, moments and abundances are from EasySpin's table, after Stone (IAEA INDC(NDS)-0658 and 0650).", "lab_check": "For nuclei other than transition-metal guests' own, the method passed its check against 73 measured couplings of 45 centres: HSE06's median error in a coupling's size was 7%, with 65 within 30%. DD-PBE0's was 7%, r²SCAN's 10% and PBEsol's 19%. HSE06's median error in 16 measured quadrupole couplings' sizes was 8%, and 58 of 71 centres had the point group of their source's model. Signs weren't checked, and many of the measured values were read from abstracts or from others' tables. Another 8 measured centres have no finished calculation.", "known_error": "In tests in HSE06 on a few centres, the largest coupling of the atom with the most spin changed by up to 7% in a cell twice as large (5 centres, in SiC, AlN, Si₃N₄ and HfO₂), by up to 3% with a higher cutoff and finer grids (9 centres), and by under 1% when relaxed further (10). In the first two of those tests, weaker couplings changed by up to 11% and 6%. All of those were at the Γ point. For five more centres in smaller cells of InGaZnO₄, In₂O₃ and ZnO, three of them at a mean-value point, the higher cutoff and finer grids changed none by over 4%. In narrower gaps the spin reaches further, and the errors are larger: for Se⁺ in Si, in PBEsol, 512 sites on a mesh changed the nearest Si's coupling by about 20%, and a weaker one by over a factor of two. Each PAW file was tested on a few small radicals or free ions, against all-electron X2C in PySCF in the same functional, with the coupling's operator by our own code. Each isotope below has VASP's error in a for the worst test with s-like spin, and for the worst with pure p or d spin, whose a comes from polarisation alone, where there was such a test. Those errors are percentages of the all-electron HSE06 value, and a positive one lies on the side away from zero. With p or d spin, much of r²SCAN's and PBEsol's difference from HSE06 in a is this error in the core's treatment, so b and the atoms' spins compare the functionals more fairly. The field gradients weren't tested in that way. Quadrupole couplings of B, Zn, Ga, Ge and In may be somewhat off. Searching 61 defects again, with three times the random moves, found a lower state at 7 of their 183 stable charges (4%).", "definitions": "Couplings are for H = S·A·I, with the state's whole spin S, and include the sign of the isotope's magnetic moment. The isotropic part a is the contact term. The axial part b is half of the dipolar principal value of largest size, so an axial tensor has a + 2b along its axis and a − b across it. At g = 2, 28.0 MHz splits a line by 1 mT. Vzz is the electric field gradient's principal value of largest size, and η is |Vxx − Vyy|/|Vzz|. In the methods other than HSE06, b and Vzz are from the principal values whose axes lie nearest to HSE06's. An atom's spin is the net spin, in electrons, of all the space that is nearer to it than to any other atom, so a vacancy's is shared among its neighbours. The parts by angular momentum are those within its PAW sphere, which misses much of a diffuse orbital and can take in some of a neighbour's. Places are in Å from the defect's middle. They and the axes are in the Cartesian frame of the primitive cell below. A small v is a vacancy.", "notes": ["Another state, with S = 0, was relaxed too, and in HSE06 lies 0.24 eV above this one.", "A small a of Zr is rough, and wasn't used in finding the point group. The couplings were calculated with VASP's fine grid doubled. "], "structure_in_HSE06": {"in_words": "One Sc lies on a 7-fold site of Zr, with 6 O at 2.03 to 2.22 Å and 1 C at 2.37 Å. One C lies between the sites, with 1 O at 1.31 Å, 1 Sc at 2.37 Å and 3 Zr at 2.37 to 2.83 Å. A 3-fold site of O is empty, 2.33 Å from the Sc and 1.03 Å from the C. Those two atoms are 2.37 Å apart. Of the host's other atoms, these have drawn apart: Zr–O from 2.16 to 2.86 Å.", "atoms_as_element_x_y_z_spin": ["Sc 0.73 -0.80 1.07 0.08", "C -0.56 0.73 -0.19 1.20", "O -0.62 0.90 1.11 0.27", "O 1.32 -2.15 2.48 0.01", "O -1.10 -1.72 0.68 0.03", "O 1.72 -2.17 -0.19 0.00", "Zr -1.96 -1.06 -1.13 0.09", "Zr 1.08 1.66 -1.62 0.09", "O 2.11 0.52 -0.01 0.04", "O 1.60 0.47 2.68 0.01", "O 0.15 0.76 -3.28 0.00", "O -3.13 0.55 0.08 0.04", "O -0.65 -2.39 -1.92 0.01", "O -0.64 2.81 -1.97 0.04", "Zr -2.46 2.10 1.40 0.03", "O -2.60 0.45 -2.53 0.01"]}, "spin_on_all_atoms_by_element": {"HSE06": {"C": 1.2, "O": 0.51, "Sc": 0.08, "Zr": 0.22}, "DD-PBE0": {"C": 1.18, "O": 0.51, "Sc": 0.08, "Zr": 0.23}, "r²SCAN": {"C": 1.18, "O": 0.51, "Sc": 0.08, "Zr": 0.23}, "PBEsol": {"C": 1.08, "O": 0.56, "Sc": 0.09, "Zr": 0.27}}, "isotopes": {"¹³C": {"I": "1/2", "γ/2π_MHz/T": 10.708, "natural_abundance_percent": 1.07, "tests_on_radicals": {"with s-like spin": {"all_electron_a_in_HSE06_MHz": 288, "VASP's_error_percent": {"HSE06": 1, "r²SCAN": 9, "PBEsol": 5}}, "with pure p spin": {"all_electron_a_in_HSE06_MHz": 83.2, "VASP's_error_percent": {"HSE06": 5, "r²SCAN": 40, "PBEsol": 19}}, "VASP's_error_in_b_in_HSE06_percent": 3}}, "⁴⁵Sc": {"I": "7/2", "γ/2π_MHz/T": 10.359, "Q_barn": -0.22, "natural_abundance_percent": 100.0, "tests_on_radicals": {"with pure d spin": {"all_electron_a_in_HSE06_MHz": -230, "VASP's_error_percent": {"HSE06": 3, "r²SCAN": -24, "PBEsol": 4}}, "with s-like spin": {"all_electron_a_in_HSE06_MHz": 1569, "VASP's_error_percent": {"HSE06": -4, "r²SCAN": 1, "PBEsol": -4}}, "VASP's_error_in_b_in_HSE06_percent": 13}}, "⁹¹Zr": {"I": "5/2", "γ/2π_MHz/T": -3.975, "Q_barn": -0.176, "natural_abundance_percent": 11.22, "tests_on_radicals": {"with pure d spin": {"all_electron_a_in_HSE06_MHz": 241, "VASP's_error_percent": {"HSE06": 16, "r²SCAN": 58}}, "with s-like spin": {"all_electron_a_in_HSE06_MHz": -255, "VASP's_error_percent": {"HSE06": -12, "r²SCAN": -9, "PBEsol": -10}}, "VASP's_error_in_b_in_HSE06_percent": 0}}, "¹⁷O": {"I": "5/2", "γ/2π_MHz/T": -5.774, "Q_barn": -0.0256, "natural_abundance_percent": 0.038, "tests_on_radicals": {"with s-like spin": {"all_electron_a_in_HSE06_MHz": -275, "VASP's_error_percent": {"HSE06": 3, "r²SCAN": 15, "PBEsol": 6}}, "with pure p spin": {"all_electron_a_in_HSE06_MHz": -58.8, "VASP's_error_percent": {"HSE06": 5, "r²SCAN": 69, "PBEsol": 19}}, "VASP's_error_in_b_in_HSE06_percent": 2}}}, "about_the_shells": "No symmetry was imposed on the runs. The approximate point group has those of the crystal's operations that keep the nearby atoms within 0.07 Å (0.2 Å in a flexible network, if its bonds match), and the main spins and their couplings within 15%, in HSE06 or on a mesh if one was run. Spins and tensors are averaged over it, since the supercell and its k-point often have less symmetry than the defect. Where they split like nuclei by more than that, the group found is too low. A shell is the nuclei of one element that lie about as far from the defect's middle and whose principal values match within about 5% of the largest, by symmetry or by chance. Its values are their mean, and its place, neighbours and axis are those of one of them. Only the defect's own atoms, those with the most spin and the most strongly coupled are given, and none that lies nearly as close to the defect's image in the next cell. The values are for one frozen structure, whose spin can be gathered on fewer atoms than ESR finds. A real centre that hops or tunnels between like distortions shows their average, and one on another of the host's sites may differ.", "approximate_point_group": "C1", "shells": [{"nucleus": "¹³C", "count": 1, "role": "the defect's own and the one with the most spin in HSE06", "place_Å": "-0.56 0.73 -0.19", "neighbours": "1 O at 1.31 Å, 1 Sc at 2.37 Å and 3 Zr at 2.37 to 2.83 Å", "spin_on_each_atom": {"HSE06": 1.196, "DD-PBE0": 1.182, "r²SCAN": 1.179, "PBEsol": 1.083}, "spin_in_its_sphere_in_HSE06": {"s": 0.036, "p": 0.605}, "isotropic_a_MHz": {"HSE06": 54.7, "DD-PBE0": 52.4, "r²SCAN": 105, "PBEsol": 47.2}, "core's_part_of_a_in_HSE06_MHz": -66.3, "axial_b_MHz": {"HSE06": -30.6, "DD-PBE0": -30.3, "r²SCAN": -31.7, "PBEsol": -27.0}, "principal_values_in_HSE06_MHz": [90.1, 80.5, -6.52], "axis_of_b_in_HSE06": "-0.12 0.23 0.97"}, {"nucleus": "⁴⁵Sc", "count": 1, "role": "the defect's own", "place_Å": "0.73 -0.80 1.07", "from_the_nearest_atom_with_the_most_spin_Å": 2.37, "neighbours": "6 O at 2.03 to 2.22 Å and 1 C at 2.37 Å", "spin_on_each_atom": {"HSE06": 0.077, "DD-PBE0": 0.079, "r²SCAN": 0.08, "PBEsol": 0.089}, "spin_in_its_sphere_in_HSE06": {"p": 0.009, "d": 0.062}, "isotropic_a_MHz": {"HSE06": -7.52, "DD-PBE0": -7.4, "r²SCAN": -3.94, "PBEsol": -7.22}, "core's_part_of_a_in_HSE06_MHz": -5.3, "axial_b_MHz": {"HSE06": 5.71, "DD-PBE0": 5.76, "r²SCAN": 5.81, "PBEsol": 5.84}, "principal_values_in_HSE06_MHz": [-14.6, -11.8, 3.9], "axis_of_b_in_HSE06": "0.15 -0.20 0.97", "quadrupole_coupling_eQVzz/h_MHz": {"HSE06": 15.2, "DD-PBE0": 15.2, "r²SCAN": 15.4, "PBEsol": 14.5}, "η_in_HSE06": 0.97}, {"nucleus": "⁹¹Zr", "count": 1, "place_Å": "1.08 1.66 -1.62", "from_the_nearest_atom_with_the_most_spin_Å": 2.37, "neighbours": "6 O at 2.10 to 2.23 Å and 1 C at 2.37 Å", "spin_on_each_atom": {"HSE06": 0.087, "DD-PBE0": 0.088, "r²SCAN": 0.086, "PBEsol": 0.095}, "spin_in_its_sphere_in_HSE06": {"s": 0.015, "p": 0.006, "d": 0.049, "f": 0.002}, "isotropic_a_MHz": {"HSE06": -35.8, "DD-PBE0": -35.4, "r²SCAN": -31.0, "PBEsol": -33.9}, "axial_b_MHz": {"HSE06": -6.02, "DD-PBE0": -6.03, "r²SCAN": -5.75, "PBEsol": -6.02}, "principal_values_in_HSE06_MHz": [-47.9, -30.6, -29.1], "axis_of_b_in_HSE06": "-0.68 -0.27 0.69", "quadrupole_coupling_eQVzz/h_MHz": {"HSE06": -38.9, "DD-PBE0": -38.8, "r²SCAN": -38.4, "PBEsol": -37.6}, "η_in_HSE06": 0.14}, {"nucleus": "⁹¹Zr", "count": 1, "place_Å": "-1.96 -1.06 -1.13", "from_the_nearest_atom_with_the_most_spin_Å": 2.46, "neighbours": "6 O at 2.04 to 2.33 Å and 1 C at 2.46 Å", "spin_on_each_atom": {"HSE06": 0.09, "DD-PBE0": 0.091, "r²SCAN": 0.089, "PBEsol": 0.098}, "spin_in_its_sphere_in_HSE06": {"s": 0.013, "p": 0.005, "d": 0.05, "f": 0.002}, "isotropic_a_MHz": {"HSE06": -29.0, "DD-PBE0": -27.8, "r²SCAN": -24.7, "PBEsol": -26.2}, "axial_b_MHz": {"HSE06": -5.34, "DD-PBE0": -5.35, "r²SCAN": -5.05, "PBEsol": -5.32}, "principal_values_in_HSE06_MHz": [-39.7, -23.9, -23.5], "axis_of_b_in_HSE06": "0.63 0.71 0.33", "quadrupole_coupling_eQVzz/h_MHz": {"HSE06": -38.3, "DD-PBE0": -38.2, "r²SCAN": -38.4, "PBEsol": -37.0}, "η_in_HSE06": 0.94}, {"nucleus": "¹⁷O", "count": 1, "place_Å": "-0.62 0.90 1.11", "from_the_nearest_atom_with_the_most_spin_Å": 1.31, "neighbours": "1 C at 1.31 Å, 1 Sc at 2.18 Å and 2 Zr at 2.22 to 2.86 Å", "spin_on_each_atom": {"HSE06": 0.272, "DD-PBE0": 0.273, "r²SCAN": 0.265, "PBEsol": 0.274}, "spin_in_its_sphere_in_HSE06": {"s": 0.004, "p": 0.195}, "isotropic_a_MHz": {"HSE06": -12.8, "DD-PBE0": -11.4, "r²SCAN": -22.9, "PBEsol": -3.89}, "core's_part_of_a_in_HSE06_MHz": 18.3, "axial_b_MHz": {"HSE06": 11.6, "DD-PBE0": 11.5, "r²SCAN": 10.9, "PBEsol": 11.0}, "principal_values_in_HSE06_MHz": [-32.5, -16.2, 10.3], "axis_of_b_in_HSE06": "-0.12 0.20 0.97", "quadrupole_coupling_eQVzz/h_MHz": {"HSE06": -5.56, "DD-PBE0": -5.5, "r²SCAN": -5.57, "PBEsol": -4.91}, "η_in_HSE06": 0.5}, {"nucleus": "¹⁷O", "count": 1, "place_Å": "-3.13 0.55 0.08", "from_the_nearest_atom_with_the_most_spin_Å": 2.59, "neighbours": "4 Zr at 2.12 to 2.33 Å", "spin_on_each_atom": {"HSE06": 0.039, "DD-PBE0": 0.04, "r²SCAN": 0.04, "PBEsol": 0.044}, "spin_in_its_sphere_in_HSE06": {"s": 0.003, "p": 0.023}, "isotropic_a_MHz": {"HSE06": -11.3, "DD-PBE0": -11.1, "r²SCAN": -12.5, "PBEsol": -10.1}, "core's_part_of_a_in_HSE06_MHz": 1.84, "axial_b_MHz": {"HSE06": -2.75, "DD-PBE0": -2.78, "r²SCAN": -2.92, "PBEsol": -2.87}, "principal_values_in_HSE06_MHz": [-16.8, -8.59, -8.44], "axis_of_b_in_HSE06": "0.92 0.28 -0.29", "quadrupole_coupling_eQVzz/h_MHz": {"HSE06": -0.95, "DD-PBE0": -0.94, "r²SCAN": -0.9, "PBEsol": -0.9}, "η_in_HSE06": 0.47}, {"nucleus": "¹⁷O", "count": 1, "place_Å": "-0.64 2.81 -1.97", "from_the_nearest_atom_with_the_most_spin_Å": 2.74, "neighbours": "3 Zr at 2.04 to 2.13 Å", "spin_on_each_atom": {"HSE06": 0.045, "DD-PBE0": 0.045, "r²SCAN": 0.047, "PBEsol": 0.052}, "spin_in_its_sphere_in_HSE06": {"s": 0.002, "p": 0.031}, "isotropic_a_MHz": {"HSE06": -8.23, "DD-PBE0": -8.02, "r²SCAN": -9.38, "PBEsol": -6.99}, "core's_part_of_a_in_HSE06_MHz": 2.58, "axial_b_MHz": {"HSE06": -3.35, "DD-PBE0": -3.39, "r²SCAN": -3.6, "PBEsol": -3.62}, "principal_values_in_HSE06_MHz": [-14.9, -5.01, -4.75], "axis_of_b_in_HSE06": "-0.29 -0.67 0.68", "quadrupole_coupling_eQVzz/h_MHz": {"HSE06": -0.69, "DD-PBE0": -0.65, "r²SCAN": -0.54, "PBEsol": -0.48}, "η_in_HSE06": 0.69}, {"nucleus": "¹⁷O", "count": 1, "place_Å": "2.11 0.52 -0.01", "from_the_nearest_atom_with_the_most_spin_Å": 2.68, "neighbours": "1 Sc at 2.19 Å and 3 Zr at 2.19 to 2.24 Å", "spin_on_each_atom": {"HSE06": 0.04, "DD-PBE0": 0.04, "r²SCAN": 0.04, "PBEsol": 0.043}, "spin_in_its_sphere_in_HSE06": {"s": 0.002, "p": 0.024}, "isotropic_a_MHz": {"HSE06": -8.09, "DD-PBE0": -7.88, "r²SCAN": -9.07, "PBEsol": -6.72}, "core's_part_of_a_in_HSE06_MHz": 1.97, "axial_b_MHz": {"HSE06": -2.44, "DD-PBE0": -2.43, "r²SCAN": -2.53, "PBEsol": -2.36}, "principal_values_in_HSE06_MHz": [-13.0, -6.08, -5.23], "axis_of_b_in_HSE06": "0.98 0.07 0.19", "quadrupole_coupling_eQVzz/h_MHz": {"HSE06": -0.67, "DD-PBE0": -0.66, "r²SCAN": -0.67, "PBEsol": -0.62}, "η_in_HSE06": 0.89}], "agreement_between_methods": {"about": "Each is against HSE06. The overlap is 1 − Σ|s − s′|/Σ(|s| + |s′|) over all atoms, and is 1 where their spins are the same. The counts and the mean are over the shells above that have a principal value of 5 MHz or more in HSE06, and the mean is of the changes' sizes, in the principal value whose axis lies nearest to that of HSE06's largest. DD-PBE0 has nearly HSE06's share of exact exchange in this host, so their agreement is little test.", "DD-PBE0": {"overlap_of_the_atoms'_spins": 0.99, "shells_with_the_same_sign_of_a": "8 of 8", "same_strongest_shell": true, "mean_change_in_the_largest_principal_value_percent": 2}, "r²SCAN": {"overlap_of_the_atoms'_spins": 0.99, "shells_with_the_same_sign_of_a": "8 of 8", "same_strongest_shell": true, "mean_change_in_the_largest_principal_value_percent": 20}, "PBEsol": {"overlap_of_the_atoms'_spins": 0.94, "shells_with_the_same_sign_of_a": "8 of 8", "same_strongest_shell": true, "mean_change_in_the_largest_principal_value_percent": 10}}, "host_crystal": {"space_group": "P2_1/c", "primitive_cell_Å": ["5.1534 0.0000 -0.0098", "0.0000 5.2249 0.0000", "-0.8617 0.0000 5.2606"], "supercell_matrix": [[-1, -2, -1], [1, -2, 1], [-2, 1, 1]], "nearest_image_Å": 12.5}, "run_times": ["a rough start in PBEsol or PBEsol+U, an HSE06 relaxation, and the couplings in HSE06 and then in the three other methods, in VASP (144 atoms): 10,398 s on 16 vCPUs (AMD EPYC).", "a rough start in PBEsol or PBEsol+U and an HSE06 relaxation of the other state, in VASP (144 atoms): 3,968 s on 16 vCPUs (AMD EPYC)."]}